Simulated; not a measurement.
{"formula": "MgCoSnO4", "space_group": "Imma", "property": "lattice thermal conductivity", "of": {"temperature_K": 600}, "method": {"name": "the phonons' Boltzmann equation with three-phonon, four-phonon and isotope scattering but none by spins, and wave-like tunnelling between branches, on forces from r²SCAN+U", "program": "The DFT code, phono3py 4.13 and FourPhonon 1.3, with our own scripts for the force constants", "known_error": "In our test of r²SCAN near 300 K on 44 crystals that are bonded in three dimensions, it lay typically 13% above single crystals' measured values and 50% above polycrystals', and one in ten was off by a factor of 2. None of those was a metal or a magnet, or held hydrogen."}, "notes": ["The crystal is taken as perfectly ordered, and any mixing of its elements on one kind of site, as in a solid solution, would usually lower the conductivity, and greatly if their masses differ widely.", "The conductivity is a mean over directions, for the perfect lattice as it is at 0 K, whether or not that survives to this temperature.", "The force constants were fitted to the forces in 50 randomly displaced supercells, with Born charges found by perturbation theory with PBEsol+U, on the crystal as relaxed in that, with a U of 3.32 eV on Co.", "The forces are those of the antiferromagnetic state that was calculated, at 0 K. Heat that the spins carry is left out, and so is their scattering of phonons. That scattering would lower the lattice's part, above all where the spins are disordered. In our test at 300 K, MnF₂, MnO and MnTe, and NiO and Fe₂O₃ with a U, came out at 0.7 to 1.4 times their measured conductivities, but Cr₂O₃ at 3.4 times.", "The strongest bonds set the cubic forces' share, which says little of a loosely held atom.", "The carriers' medians are weighted by the heat that each mode carries, and that of the free path needn't be the product of the other two. These medians follow whichever modes still carry the heat, so more scattering can raise them.", "Branches are counted from the lowest at each wavevector.", "The phonons' mesh has 630 wavevectors, and a listed mode's share of the heat is that of all its equivalent wavevectors together. The modes nearest Γ also stand for the longer waves that the mesh misses, so their shares, and those of the lowest frequencies, depend on the mesh.", "Tunnelling between branches is in the conductivity, and is left out of the shares of the heat and of the medians.", "An element's sites are numbered in the order in which the structure lists them.", "The heat capacity and the diffusivity too are the vibrations' alone.", "Wavevectors q are in the reciprocal axes of the conventional cell.", "The values leave out spin–orbit coupling.", "The remaining notes are on the crystal's structure and ground state.", "In our tests on oxides, the gap in r²SCAN with a U missed measured ones by 0.5 eV on average, and was about as often too wide as too narrow.", "r²SCAN+U can choose the wrong magnetic order, or give one to a crystal that really has none."], "structure": {"cell": {"a": 6.03, "b": 6.221, "c": 8.714}, "sites": [["Mg", "4e", 0, 0.25, 0.6369], ["Co", "4c", 0.25, 0.25, 0.25], ["Sn", "4a", 0, 0, 0], ["O", "8h", 0, 0.0151, 0.2335], ["O", "8i", 0.2327, 0.25, 0.0007]], "relaxed_in": "r²SCAN+U (U = 2.3 eV on Co)", "starting_structure": "a calculated one from the Alexandria database"}, "values": {"conductivity_W_per_m_K": 9.7, "conductivity_by_axis_W_per_m_K": {"a": 9.2, "b": 11, "c": 8.8}, "isotopically_pure_conductivity_W_per_m_K": 9.8, "conductivity_in_100_nm_grains_W_per_m_K": 5.7, "conductivity_by_axis_within_one_100_nm_grain_W_per_m_K": {"a": 5.1, "b": 7.0, "c": 5.0}, "frequency_below_which_heat_is_carried_in_100_nm_grains_cm-1": {"50%": 86, "90%": 258}, "percent_of_heat_by_the_lowest_three_branches_in_100_nm_grains": 74, "lattice_thermal_diffusivity_mm2_per_s": 2.9, "isochoric_heat_capacity_MJ_per_m3_K": 3.3, "heat_carriers": {"median_free_path_nm": 66, "median_speed_km_per_s": 3.6, "median_lifetime_ps": 17, "percent_of_heat_capacity_that_carries_half_the_heat": 0.48}, "frequency_below_which_heat_is_carried_cm-1": {"50%": 64, "90%": 162}, "percent_of_heat_by_frequency_cm-1": {"0 to 50": 34, "50 to 100": 43, "100 to 150": 12, "150 to 200": 4, "200 to 250": 1, "250 to 300": 1, "over 300": 5}, "percent_of_heat_by_branch": {"1": 25, "2": 38, "3": 22, "4": 2, "5": 1, "6": 2, "7 to 42": 10}, "modes_that_carry_the_most_heat": [{"branch": 2, "at": "q = (1/9, 0, 0)", "equivalent_wavevectors": 2, "frequency_cm-1": 23, "speed_km_per_s": 3.7, "lifetime_ps": 210, "percent_of_heat": 3.7}, {"branch": 2, "at": "q = (1/9, 1/7, 1/5)", "equivalent_wavevectors": 8, "frequency_cm-1": 49, "speed_km_per_s": 3.9, "lifetime_ps": 44, "percent_of_heat": 3.4}, {"branch": 3, "at": "q = (0, 1/7, 0)", "equivalent_wavevectors": 2, "frequency_cm-1": 56, "speed_km_per_s": 7.2, "lifetime_ps": 35, "percent_of_heat": 3.2}, {"branch": 1, "at": "q = (0, 0, 1/5)", "equivalent_wavevectors": 2, "frequency_cm-1": 28, "speed_km_per_s": 3.7, "lifetime_ps": 130, "percent_of_heat": 3.2}, {"branch": 3, "at": "q = (1/9, 0, 0)", "equivalent_wavevectors": 2, "frequency_cm-1": 40, "speed_km_per_s": 6.3, "lifetime_ps": 60, "percent_of_heat": 3.1}, {"branch": 2, "at": "q = (1/9, 1/7, 0)", "equivalent_wavevectors": 4, "frequency_cm-1": 38, "speed_km_per_s": 4.0, "lifetime_ps": 63, "percent_of_heat": 2.8}, {"branch": 2, "at": "q = (0, 0, 1/5)", "equivalent_wavevectors": 2, "frequency_cm-1": 31, "speed_km_per_s": 3.9, "lifetime_ps": 82, "percent_of_heat": 2.3}, {"branch": 3, "at": "q = (1/9, 1/7, 0)", "equivalent_wavevectors": 4, "frequency_cm-1": 64, "speed_km_per_s": 6.6, "lifetime_ps": 18, "percent_of_heat": 2.2}], "heat_capacity_weighted_anharmonic_linewidth_percent_of_frequency": 2.6, "cubic_forces_at_classical_thermal_displacements_percent_of_harmonic": 22, "four_phonon_percent_of_heat_carrying_phonons_scattering": 8, "tunnelling_percent_of_conductivity": 6}, "ground_state": {"method": "r²SCAN+U", "program": "dft", "energy_above_hull_meV_per_atom": 6, "magnetic_order": "antiferromagnetic"}, "notes_on_the_results": {"notes": ["The conductivity would be 8% higher without four-phonon scattering, and unchanged in the relaxation-time approximation.", "Our own correction for the longest sound waves, which phono3py's mesh samples poorly, gives 15% of the conductivity.", "The grains' walls are taken to scatter every phonon. The conductivity in grains includes 0.57 W/(m K) of tunnelling, which was calculated again with the walls' scattering added to the modes' widths. The values by axis within one grain include tunnelling.", "Tunnelling isn't calculated again for the mean values without four-phonon scattering and with one isotope of each element, but is held at 0.57 W/(m K).", "By the fitted force constants, the lowest optical mode at Γ is 119 cm⁻¹, with 69% of its kinetic energy on Sn and 23% on Co; and the lowest mode of the waves that double the cell, at q = (1/2, 0, 1/2), is 78 cm⁻¹, with 60% of its kinetic energy on Sn, 21% on O (11% on O1) and 14% on Co. A mode can be low because its atoms are heavy, so these shares needn't show which atom is held most loosely.", "A separate calculation of its harmonic spectrum, by frozen waves, found no imaginary mode at its own wavevectors."]}, "run_times": {"this_property": ["Drawing of randomly displaced supercells: 3 s on 4 vCPUs (AMD EPYC).", "r²SCAN+U single point, 54 runs (spin-polarised): from 46 s (84 atoms, 2×2×2 k-mesh) to 4.7 min (140 atoms, 12 k-points) on 16 vCPUs (AMD EPYC), summing to 1.7 h.", "PBEsol+U single point, 2 runs (28 atoms, 36 k-points, spin-polarised): 20 to 22 s each on 4 vCPUs (AMD EPYC).", "PBEsol+U single point (28 atoms, 120 k-points, spin-polarised): 14 s on 16 vCPUs (AMD EPYC).", "PBEsol+U search for the lowest filling of the orbitals (28 atoms, 8 k-points, spin-polarised, light settings): 1.9 min on 4 vCPUs (AMD EPYC).", "PBEsol+U relaxation (28 atoms, 36 k-points, spin-polarised, 5 steps): 20 s on 16 vCPUs (AMD EPYC).", "PBEsol+U single point with band energies, 2 runs (28 atoms, 120 k-points, spin-polarised): 13 s (bands at 4 k-points) and 33 s (bands at 72 k-points) on 16 vCPUs (AMD EPYC).", "PBEsol+U DFPT permittivity and Born charges with their ground state (28 atoms, 72 k-points, further k-points of its own for the field's response, spin-polarised): 3.9 min on 16 vCPUs (AMD EPYC).", "phono3py and FourPhonon, phonon Boltzmann transport with three-phonon scattering and randomly sampled four-phonon processes, after a fit of force constants to given forces (14 atoms, 630 three-phonon q-points): 5.4 min on 16 vCPUs (AMD EPYC).", "Together these used 30 vCPU-hours."]}}